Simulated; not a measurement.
{"formula": "VPd6Au", "space_group": "P4/mmm", "property": "altermagnetism and spin splitting", "method": {"name": "r²SCAN", "program": "dft", "known_error": "Its classing of a given order agreed with a second analysis for all 137 antiferromagnets in our tests, so it is as sure as the calculated order and structure."}, "notes": ["In the calculated order, spins are opposed in all of the V–V pairs at 3.90 Å and in none at 5.51 Å. The real crystal's pattern can be another.", "The values leave out spin–orbit coupling.", "The remaining notes are on the crystal's structure and ground state.", "r²SCAN can give a metal moments that are too large, or that the real one lacks, and can choose the wrong order."], "values": {"is_altermagnet": false, "largest_spin_moment_within_a_sphere_μB": 1.3}, "structure": {"cell": {"a": 3.899, "c": 7.885}, "sites": [["V", "1a", 0, 0, 0], ["Pd", "1c", 0.5, 0.5, 0], ["Pd", "1d", 0.5, 0.5, 0.5], ["Pd", "4i", 0, 0.5, 0.2366], ["Au", "1b", 0, 0, 0.5]], "relaxed_in": "r²SCAN", "starting_structure": "a calculated one from the Alexandria database"}, "ground_state": {"method": "r²SCAN", "program": "dft", "energy_above_hull_meV_per_atom": 0, "magnetic_order": "antiferromagnetic"}, "notes_on_the_results": {"notes": ["It isn't an altermagnet, since a translation takes one spin's atoms to the other's, which makes the two spins' bands the same at every k-point. None of the orders that were searched is one."]}}